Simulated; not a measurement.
{"formula": "HfFe4Al8", "space_group": "I4/mmm", "property": "Raman spectrum", "method": {"name": "harmonic modes at Γ, from force constants by displacements in r²SCAN", "program": "The DFT code, with our own scripts for the modes and their symmetries", "known_error": "In our tests on 8 metals, half of 23 measured Raman lines were met within 2.1%, but three were 13 to 15% off."}, "notes": ["The lines' areas aren't calculated.", "Scattering by magnons is left out.", "The k-points can move a metal's low modes far: in our tests a denser mesh raised one by half in one metal, and made a large imaginary one real in another.", "The values leave out spin–orbit coupling.", "The remaining notes are on the crystal's structure and ground state.", "r²SCAN can give a metal moments that are too large, or that the real one lacks, and can choose the wrong order."], "caution": "Some of these results are doubtful; see the notes after them.", "structure": {"cell": {"a": 8.576, "c": 4.941}, "sites": [["Hf", "2a", 0, 0, 0], ["Fe", "8f", 0.25, 0.25, 0.25], ["Al", "8i", 0.3382, 0, 0], ["Al", "8j", 0.2847, 0.5, 0]], "relaxed_in": "r²SCAN", "starting_structure": "a calculated one from the Materials Project"}, "values": {"lines_allowed_by_symmetry": 8, "strongest_line_cm-1": null, "strongest_line_percent_of_area": null, "strongest_line_efficiency_1e-9_per_cm_per_sr": null, "total_efficiency_1e-9_per_cm_per_sr": null, "lines": [{"frequency_cm-1": 179, "symmetry": "B1g", "kinetic_energy_and_motion": "Al 100%"}, {"frequency_cm-1": 185, "symmetry": "Eg", "kinetic_energy_and_motion": "Al 100%"}, {"frequency_cm-1": 276, "symmetry": "B2g", "kinetic_energy_and_motion": "Al 100%"}, {"frequency_cm-1": 307, "symmetry": "A1g", "kinetic_energy_and_motion": "Al 100%"}, {"frequency_cm-1": 311, "symmetry": "B1g", "kinetic_energy_and_motion": "Al 100%"}, {"frequency_cm-1": 339, "symmetry": "A1g", "kinetic_energy_and_motion": "Al 100%"}, {"frequency_cm-1": 355, "symmetry": "Eg", "kinetic_energy_and_motion": "Al 100%"}, {"frequency_cm-1": 420, "symmetry": "B2g", "kinetic_energy_and_motion": "Al 100%"}], "optical_modes_by_where_symmetry_allows_them": {"Raman": "2A1g + 2B1g + 2B2g + 2Eg", "infrared": "4A2u + 7Eu", "neither Raman nor infrared": "A1u + 2A2g + 2B1u + 3B2u"}}, "ground_state": {"method": "r²SCAN", "program": "dft", "energy_above_hull_meV_per_atom": 0, "magnetic_order": "ferromagnetic"}, "notes_on_the_results": {"notes": ["In r²SCAN the crystal has no gap, so any laser would be in resonance.", "A separate calculation of its harmonic spectrum, by frozen waves, found no imaginary mode at its own wavevectors."]}, "run_times": {"this_property": ["r²SCAN finite-difference Γ-point phonons with their ground state (13 atoms, 500 k-points, spin-polarised): 8.2 min on 16 vCPUs (Intel Xeon)."]}}